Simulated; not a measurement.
{"layers_of": "H", "formula": "H", "series": "Only the coverage changes.", "face": "Rh(211)", "about": "Part of a network of reactions for the thermal atomic layer deposition of Rh on itself. The slab was cut from the crystal at rev-vdW-DF2's lattice (a = 3.811 Å), and is 8.4 Å thick, with its lowest 50% of atoms held. It has (111) terraces three atoms wide, between (100) steps. In rev-vdW-DF2's tests of this slab with Cl, CO and an adatom, a finer k-mesh than the energies' moved an energy of adsorption by up to 0.02 eV (1.3%), a wider cell (where the site was the same) by 0.006 eV (0.4%), and more held layers by 0.03 eV (1.7%), where the percentages are of those energies' mean size. The clean slab has no moment in rev-vdW-DF2, but r²SCAN+rVV10 has a magnetic state that is 2 meV an atom lower, which isn't used.", "method": "Plane-wave PAW DFT in our DFT code. rev-vdW-DF2 made the structures and vibrations, from starts that learned potentials proposed, and r²SCAN+rVV10, optB88-vdW and RPBE are single points on those structures. optB88-vdW is close kin to rev-vdW-DF2, so their agreement shows little. RPBE has no dispersion, so it binds large fragments too weakly, to the slab and to each other. A star marks what is adsorbed. Energies are electronic, with no zero-point energy unless they say so. PET-MAD ran with D3 dispersion. The slab is Rh72, with its lowest 36 atoms held, in a cell of 1.07 nm² by 22.5 Å, with a dipole correction. Its k-mesh is 2×2 shifted for structures and 3×3 for energies, which are extrapolated from a Gaussian smearing of 0.2 eV. Each energy had a search for lower electronic states. rev-vdW-DF2's also tested for a magnet, and the other methods have spin only where it found one. Each layer is the lowest that was found with every copy whole and touching the slab, and with no atom of the slab over about 1.8 Å from its site. It has to repeat with the cell, so an order that doesn't fit is missed. Copies may not come within bonding distance, of about 1.25 single bonds, except by metal, Si or B atoms, or as bare P. Nothing here tests a layer against breaking up, or against a compound of the film.", "known_errors": ["Against 9 binding energies of H, O and small molecules on Ru, Rh and Ir, derived from measurements, the mean absolute error was 0.33 eV (29% of the mean size) in rev-vdW-DF2, 0.49 (43%) in r²SCAN+rVV10, 0.33 (29%) in optB88-vdW and 0.29 (25%) in RPBE. In rev-vdW-DF2, all of them were too strong. RPBE's error is mostly that of NH₃ and two alkanes, which it binds too weakly or not at all. In rev-vdW-DF2, 7 differences between them of over 0.2 eV (0.61 on average) were 25% off, and 100% had the right sign. So rev-vdW-DF2 missed our pass mark (0.2 eV and 25%, with differences under 50% off and 85% right in sign). Trends between faces are barely tested. No measured case had a halogen, a precursor or a large ligand, or was on Mo or a compound.", "Against the 7 densest layers seen in vacuum on Ru and Rh, the mean absolute error was 0.10 of a layer (17% of the mean size) in rev-vdW-DF2, 0.14 (23%) in r²SCAN+rVV10, 0.10 (17%) in optB88-vdW and 0.08 (14%) in RPBE. Ours end where one more molecule binds by under 30 kT, partly at assumed temperatures, and Cl's and Br's were 56% and 31% too dense in rev-vdW-DF2, though slow sticking may limit the measured ones. Against 2 measured falls of binding with coverage on Ru, the mean absolute error was 0.18 eV (41% of the mean size) in rev-vdW-DF2, 0.15 (34%) in r²SCAN+rVV10, 0.18 (40%) in optB88-vdW and 0.07 (16%) in RPBE. So rev-vdW-DF2 met our pass mark (20% in the layers, and 0.2 eV and 50% in the falls). No measured case was of a large ligand, or on Mo or a compound.", "For 42 random fragments and faces, a search twice as long from another seed differed by 0.010 eV a copy on average over 216 counts (4% of their mean change with coverage), and 0.24 at worst, where no atom of the slab had moved by over 0.8 Å. Where one had, it was 0.037 eV a copy on average over 69 counts (11% of their mean change with coverage), and 0.23 at worst.", "In 54 random cases with no spin in the narrower cells, VASP's r²SCAN+rVV10 gave the changes in a copy's mean energy with coverage within 0.011 eV of this program's on average (2.4% of their mean size), and 0.05 eV at worst."], "search": "At each count the learned potential PET-MAD began 64 to 80 relaxations, of ordered and random arrangements and of changes to the lowest. Another learned potential also ranked the lowest, with short anneals. Further starts had the copies moved to the lone one's sort of site. DFT relaxed up to 8 of each count, and a lower one may exist.", "reaction": "½ H2(g) → H*", "how_to_read": "A further copy's energy is the mean for those added since the row before. Structures have z from the clean slab's highest atom. Only the last listed copy vibrates, with everything else still, and it needn't be a typical one.", "clean_face_in_rev-vdW-DF2": {"sides_Å": [[10.44, 0.0], [-2.09, 10.23]], "repeats_of_its_smallest_cell": 6, "work_function_eV": 5.15, "highest_atoms_Å": "Rh 5.91 0.85 -2.24; Rh 5.91 9.37 -2.24; Rh 3.82 2.55 -2.24; Rh 8.00 7.67 -2.24; Rh -0.35 5.96 -2.24; Rh 1.74 4.26 -2.24; Rh 0.00 8.52 -1.37; Rh 2.08 6.82 -1.37; Rh 0.00 0.00 -1.37; Rh 4.17 5.11 -1.37; Rh 6.26 3.41 -1.37; Rh 8.35 1.70 -1.37; Rh 2.43 9.36 -0.72; Rh 4.51 7.66 -0.72; Rh 2.43 0.84 -0.72; Rh 6.60 5.95 -0.72; Rh 8.69 4.25 -0.72; Rh 0.34 2.55 -0.72; Rh 4.83 1.66 0.00; Rh 6.92 -0.05 0.00; Rh 2.75 3.36 0.00; Rh 6.92 8.48 0.00; Rh -1.43 6.77 0.00; Rh 0.66 5.07 0.00"}, "layers": [{"copies": 1, "per_nm²": 0.9, "each_further_copy_eV": {"rev-vdW-DF2": -0.56, "r²SCAN+rVV10": -0.68, "optB88-vdW": -0.52, "RPBE": -0.43, "range": "0.25 eV, 46% of their mean size (0.16 eV without RPBE)", "signs": "agree"}, "in_rev-vdW-DF2": {"copies_by_their_bonds": {"H to 2 Rh": 1}, "bonds_to_the_slab_Å": {"H–Rh": "1.76"}, "mean_bader_charge_e": -0.18, "work_function_eV": 5.25, "largest_move_of_a_slab_atom_Å": 0.03, "the_last_copy's_wavenumbers_cm-1": "289 1037 1288", "structure_Å": "H 4.06 2.84 1.08"}}, {"copies": 6, "per_nm²": 5.6, "each_further_copy_eV": {"rev-vdW-DF2": -0.57, "r²SCAN+rVV10": -0.68, "optB88-vdW": -0.52, "RPBE": -0.43, "range": "0.25 eV, 45% of their mean size (0.16 eV without RPBE)", "signs": "agree"}, "mean_of_all_copies_eV": {"rev-vdW-DF2": -0.57, "r²SCAN+rVV10": -0.68, "optB88-vdW": -0.52, "RPBE": -0.43}, "in_rev-vdW-DF2": {"copies_by_their_bonds": {"H to 2 Rh": 6}, "bonds_to_the_slab_Å": {"H–Rh": "1.76"}, "to_the_nearest_other_copy_Å": "2.69 to 2.70", "mean_bader_charge_e": -0.15, "work_function_eV": 5.74, "largest_move_of_a_slab_atom_Å": 0.05, "the_last_copy's_wavenumbers_cm-1": "308 987 1322", "structure_Å": "H 4.04 11.34 1.12; H 12.39 4.53 1.12; H 8.22 7.93 1.12; H 4.04 2.82 1.12; H 10.31 6.23 1.12; H 6.13 9.64 1.12"}}, {"copies": 10, "per_nm²": 9.4, "each_further_copy_eV": {"rev-vdW-DF2": -0.44, "r²SCAN+rVV10": -0.55, "optB88-vdW": -0.38, "RPBE": -0.28, "range": "0.27 eV, 65% of their mean size (0.17 eV without RPBE)", "signs": "agree"}, "mean_of_all_copies_eV": {"rev-vdW-DF2": -0.51, "r²SCAN+rVV10": -0.62, "optB88-vdW": -0.46, "RPBE": -0.37}, "in_rev-vdW-DF2": {"copies_by_their_bonds": {"H to 2 Rh": 7, "H to 3 Rh": 3}, "bonds_to_the_slab_Å": {"H–Rh": "1.74 to 1.88"}, "to_the_nearest_other_copy_Å": "2.19 to 2.71", "mean_bader_charge_e": -0.14, "work_function_eV": 5.71, "largest_move_of_a_slab_atom_Å": 0.14, "the_last_copy_is_bonded": "H to 2 Rh", "the_last_copy's_wavenumbers_cm-1": "430 991 1299", "structure_Å": "H 6.16 1.18 1.10; H 8.29 -0.48 1.09; H 1.93 -4.09 1.17; H 4.88 5.98 0.04; H 7.94 5.42 0.52; H -0.30 8.16 0.29; H 12.37 13.04 1.13; H 1.94 4.49 1.14; H 2.80 7.72 0.02; H -2.29 7.89 1.17"}}, {"copies": 12, "per_nm²": 11.2, "each_further_copy_eV": {"rev-vdW-DF2": -0.4, "r²SCAN+rVV10": -0.52, "optB88-vdW": -0.33, "RPBE": -0.22, "range": "0.30 eV, 82% of their mean size (0.19 eV without RPBE)", "signs": "agree"}, "mean_of_all_copies_eV": {"rev-vdW-DF2": -0.5, "r²SCAN+rVV10": -0.61, "optB88-vdW": -0.44, "RPBE": -0.34}, "in_rev-vdW-DF2": {"copies_by_their_bonds": {"H to 2 Rh": 7, "H to 3 Rh": 5}, "bonds_to_the_slab_Å": {"H–Rh": "1.74 to 1.88"}, "to_the_nearest_other_copy_Å": "2.19 to 3.15", "mean_bader_charge_e": -0.14, "work_function_eV": 5.63, "largest_move_of_a_slab_atom_Å": 0.1, "the_last_copy_is_bonded": "H to 3 Rh", "the_last_copy's_wavenumbers_cm-1": "619 679 1140", "structure_Å": "H 4.02 11.35 1.14; H 1.63 2.02 0.51; H 3.74 8.83 0.52; H 2.07 4.69 1.05; H 7.98 9.90 0.28; H 8.12 1.28 0.29; H -4.62 7.13 0.52; H 13.21 -0.86 0.05; H 2.02 -3.92 1.10; H 8.22 7.89 1.14; H 4.17 2.97 1.06; H 6.99 4.25 0.04"}}, {"copies": 14, "per_nm²": 13.1, "each_further_copy_eV": {"rev-vdW-DF2": -0.45, "r²SCAN+rVV10": -0.54, "optB88-vdW": -0.39, "RPBE": -0.29, "range": "0.25 eV, 60% of their mean size (0.15 eV without RPBE)", "signs": "agree"}, "mean_of_all_copies_eV": {"rev-vdW-DF2": -0.49, "r²SCAN+rVV10": -0.6, "optB88-vdW": -0.43, "RPBE": -0.34}, "in_rev-vdW-DF2": {"copies_by_their_bonds": {"H to 2 Rh": 8, "H to 3 Rh": 6}, "bonds_to_the_slab_Å": {"H–Rh": "1.73 to 1.88"}, "to_the_nearest_other_copy_Å": "2.18 to 2.68", "mean_bader_charge_e": -0.13, "work_function_eV": 5.68, "largest_move_of_a_slab_atom_Å": 0.14, "the_last_copy_is_bonded": "H to 2 Rh", "the_last_copy's_wavenumbers_cm-1": "476 1034 1382", "structure_Å": "H 3.99 11.33 1.17; H 0.70 9.39 0.04; H 4.89 5.97 0.04; H 8.28 8.01 1.12; H 4.10 2.89 1.12; H 5.97 11.57 0.28; H 12.39 4.47 1.17; H 10.25 6.21 1.17; H 6.96 4.28 0.04; H 9.06 11.09 0.04; H 10.03 3.76 0.56; H 3.76 8.87 0.56; H 6.12 9.59 1.17; H 1.79 6.46 0.28"}}, {"copies": 16, "per_nm²": 15.0, "each_further_copy_eV": {"rev-vdW-DF2": -0.29, "r²SCAN+rVV10": -0.42, "optB88-vdW": -0.22, "RPBE": -0.12, "range": "0.30 eV, 114% of their mean size (0.20 eV without RPBE)", "signs": "agree"}, "mean_of_all_copies_eV": {"rev-vdW-DF2": -0.46, "r²SCAN+rVV10": -0.58, "optB88-vdW": -0.41, "RPBE": -0.31}, "in_rev-vdW-DF2": {"copies_by_their_bonds": {"H to 3 Rh": 9, "H to 2 Rh": 7}, "bonds_to_the_slab_Å": {"H–Rh": "1.72 to 1.90"}, "to_the_nearest_other_copy_Å": "2.10 to 2.69", "mean_bader_charge_e": -0.13, "work_function_eV": 5.66, "largest_move_of_a_slab_atom_Å": 0.17, "the_last_copy_is_bonded": "H to 3 Rh", "the_last_copy's_wavenumbers_cm-1": "711 793 1135", "structure_Å": "H -0.45 3.69 0.53; H 3.71 8.80 0.52; H 5.84 7.17 0.53; H 1.63 1.99 0.51; H 3.70 0.28 0.53; H 7.90 5.41 0.52; H 8.30 7.98 1.14; H 4.16 2.96 1.08; H 7.58 2.84 -0.21; H 1.28 7.98 -0.22; H 2.15 4.75 1.02; H 8.25 -0.50 1.14; H 6.22 1.24 1.10; H 0.00 6.37 1.08; H -2.37 9.89 0.28; H 5.45 4.59 -0.22"}}, {"copies": 18, "per_nm²": 16.9, "each_further_copy_eV": {"rev-vdW-DF2": -0.59, "r²SCAN+rVV10": -0.72, "optB88-vdW": -0.56, "RPBE": -0.41, "range": "0.31 eV, 54% of their mean size (0.16 eV without RPBE)", "signs": "agree"}, "mean_of_all_copies_eV": {"rev-vdW-DF2": -0.48, "r²SCAN+rVV10": -0.59, "optB88-vdW": -0.42, "RPBE": -0.32}, "in_rev-vdW-DF2": {"copies_by_their_bonds": {"H to 2 Rh": 12, "H to 3 Rh": 6}, "bonds_to_the_slab_Å": {"H–Rh": "1.72 to 1.85"}, "to_the_nearest_other_copy_Å": "2.19 to 2.57", "mean_bader_charge_e": -0.12, "work_function_eV": 5.61, "largest_move_of_a_slab_atom_Å": 0.15, "the_last_copy_is_bonded": "H to 2 Rh", "the_last_copy's_wavenumbers_cm-1": "530 1013 1391", "structure_Å": "H 10.27 6.18 1.22; H 12.35 4.48 1.22; H 1.65 10.55 0.51; H 5.83 7.14 0.51; H 6.09 9.59 1.22; H 4.00 11.30 1.22; H 10.00 3.73 0.51; H 4.00 2.77 1.22; H 8.18 7.89 1.22; H 8.06 9.87 0.29; H 5.97 3.05 0.29; H -0.43 12.25 0.51; H 7.92 5.43 0.51; H 5.97 11.57 0.29; H 3.88 4.75 0.29; H -0.29 8.16 0.29; H 3.74 8.84 0.51; H 1.79 6.46 0.29"}}, {"copies": 22, "per_nm²": 20.6, "each_further_copy_eV": {"rev-vdW-DF2": -0.08, "r²SCAN+rVV10": -0.19, "optB88-vdW": 0.01, "RPBE": 0.09, "range": "0.28 eV, of values near zero (0.20 eV without RPBE)", "signs": "differ, but only by RPBE's"}, "mean_of_all_copies_eV": {"rev-vdW-DF2": -0.41, "r²SCAN+rVV10": -0.52, "optB88-vdW": -0.35, "RPBE": -0.25}, "in_rev-vdW-DF2": {"copies_by_their_bonds": {"H to 2 Rh": 12, "H to 3 Rh": 10}, "bonds_to_the_slab_Å": {"H–Rh": "1.66 to 1.87"}, "to_the_nearest_other_copy_Å": "1.87 to 2.59", "mean_bader_charge_e": -0.1, "work_function_eV": 5.53, "largest_move_of_a_slab_atom_Å": 0.15, "the_last_copy_is_bonded": "H to 2 Rh", "the_last_copy's_wavenumbers_cm-1": "523 951 1328", "structure_Å": "H 4.01 2.78 1.22; H 3.71 0.31 0.54; H 3.75 8.83 0.55; H 5.56 4.64 -0.27; H 8.17 9.72 0.30; H -0.48 3.68 0.54; H 7.91 5.41 0.54; H 1.34 8.08 -0.27; H 5.81 7.14 0.55; H 1.61 1.97 0.54; H 1.89 4.45 1.22; H 8.14 7.83 1.25; H 3.47 6.38 -0.25; H -0.16 6.19 1.22; H -0.46 8.21 0.30; H 6.15 9.67 1.19; H 6.05 2.90 0.30; H 7.89 1.42 0.30; H 3.80 4.64 0.36; H 9.69 1.22 -0.30; H 1.70 6.35 0.36; H 6.04 1.02 1.25"}}, {"copies": 24, "per_nm²": 22.5, "each_further_copy_eV": {"rev-vdW-DF2": -0.01, "r²SCAN+rVV10": -0.11, "optB88-vdW": 0.08, "RPBE": 0.17, "range": "0.28 eV, of values near zero (0.19 eV without RPBE)", "signs": "differ"}, "mean_of_all_copies_eV": {"rev-vdW-DF2": -0.37, "r²SCAN+rVV10": -0.48, "optB88-vdW": -0.31, "RPBE": -0.21}, "in_rev-vdW-DF2": {"copies_by_their_bonds": {"H to 2 Rh": 12, "H to 3 Rh": 12}, "bonds_to_the_slab_Å": {"H–Rh": "1.66 to 1.85"}, "to_the_nearest_other_copy_Å": "1.85 to 2.58", "mean_bader_charge_e": -0.1, "work_function_eV": 5.49, "largest_move_of_a_slab_atom_Å": 0.15, "the_last_copy_is_bonded": "H to 2 Rh", "the_last_copy's_wavenumbers_cm-1": "627 863 1579", "structure_Å": "H 7.97 1.24 0.36; H 3.71 0.28 0.56; H 3.70 8.80 0.56; H 6.09 9.58 1.23; H 4.00 2.77 1.23; H 7.63 2.96 -0.25; H 9.72 1.25 -0.25; H 5.55 4.66 -0.25; H 1.37 8.07 -0.25; H 5.79 7.10 0.56; H 1.62 1.98 0.56; H 7.97 9.77 0.36; H -0.47 3.69 0.56; H 7.88 5.39 0.56; H 3.46 6.37 -0.25; H 1.91 4.47 1.23; H 8.17 7.88 1.23; H -0.38 8.06 0.36; H 1.71 6.36 0.36; H -0.18 6.18 1.23; H 6.09 1.06 1.23; H 5.89 2.95 0.36; H -0.72 9.77 -0.25; H 3.80 4.65 0.36"}}, {"copies": 25, "per_nm²": 23.4, "each_further_copy_eV": {"rev-vdW-DF2": 0.05, "r²SCAN+rVV10": -0.02, "optB88-vdW": 0.09, "RPBE": 0.14, "range": "0.16 eV, of values near zero (0.11 eV without RPBE)", "signs": "too near zero to tell"}, "mean_of_all_copies_eV": {"rev-vdW-DF2": -0.36, "r²SCAN+rVV10": -0.47, "optB88-vdW": -0.29, "RPBE": -0.2}, "in_rev-vdW-DF2": {"copies_by_their_bonds": {"H to 3 Rh": 12, "H to 2 Rh": 12, "H to 1 Rh": 1}, "bonds_to_the_slab_Å": {"H–Rh": "1.57 to 1.86"}, "to_the_nearest_other_copy_Å": "1.63 to 2.58", "mean_bader_charge_e": -0.09, "work_function_eV": 5.37, "largest_move_of_a_slab_atom_Å": 0.34, "the_last_copy_is_bonded": "H to 3 Rh", "the_last_copy's_wavenumbers_cm-1": "742 824 1194", "structure_Å": "H 3.71 8.80 0.55; H -0.71 9.78 -0.26; H 3.46 6.37 -0.25; H -0.18 6.18 1.23; H 1.90 4.48 1.23; H 8.18 7.88 1.23; H 7.98 9.76 0.36; H 3.77 4.67 0.35; H 6.18 1.05 1.24; H 4.82 1.64 1.91; H 1.62 1.99 0.55; H 5.80 7.09 0.56; H 7.88 5.39 0.56; H -0.47 3.69 0.56; H 6.09 9.58 1.23; H 3.97 2.86 1.23; H 9.73 1.25 -0.25; H 5.54 4.66 -0.25; H 8.00 1.22 0.35; H 5.91 2.97 0.38; H 7.63 2.95 -0.25; H -0.38 8.06 0.35; H 1.37 8.08 -0.26; H 1.71 6.36 0.36; H 3.71 0.28 0.58"}}], "denser_layers": "The search stopped at our limit of 24 copies a nm². The last rows may lie past any real saturation.", "unevenness": "In rev-vdW-DF2 these counts lie above patches of a thinner and a denser layer: 16 (0.31 eV a cell). Either the copies gather into islands, or the cell or the search missed a lower arrangement.", "whether_the_methods_agree_on_further_copies": {"margin_eV": 0.05, "on_each_member's_sign": {"agree": 7, "disagree": 2, "too_close_to_tell": 1}, "on_each_pair's_order": {"agree": 37, "disagree": 0, "too_close_to_tell": 8}}, "run_times": ["a search for a fragment's layers with the learned potential PET-MAD (97 atoms): 1,829 s on 16 vCPUs (AMD EPYC).", "anneals by molecular dynamics, and relaxations with a learned potential, and not DFT, 10 runs (73 to 97 atoms): 97 to 127 s each on one shared H100.", "relaxations with a learned potential, and not DFT, 10 runs (73 to 97 atoms): 1 to 2 s each on one shared H100.", "rev-vdW-DF2 relaxation of a slab in our DFT code, 64 runs (72 to 97 atoms): 34 to 251 s each on 16 vCPUs (AMD EPYC, Intel Xeon).", "rev-vdW-DF2 single point on a slab in our DFT code, with a search for lower electronic states, 12 runs (72 to 97 atoms): 15 to 1,546 s each on 16 vCPUs (AMD EPYC, Intel Xeon).", "r²SCAN+rVV10 single point on a slab in our DFT code, with a search for lower electronic states, 11 runs (72 to 97 atoms): 139 to 442 s each on 16 vCPUs (AMD EPYC, Intel Xeon).", "optB88-vdW single point on a slab in our DFT code, with a search for lower electronic states, 11 runs (72 to 97 atoms): 33 to 81 s each on 16 vCPUs (AMD EPYC, Intel Xeon).", "RPBE single point on a slab in our DFT code, with a search for lower electronic states, 11 runs (72 to 97 atoms): 38 to 62 s each on 16 vCPUs (AMD EPYC, Intel Xeon).", "rev-vdW-DF2 force constants of an adsorbate by finite differences in our DFT code, 10 runs (73 to 97 atoms): 97 to 151 s each on 16 vCPUs (AMD EPYC)."]}